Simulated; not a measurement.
{"formula": "K3NaCo2Cl8", "space_group": "P-3m1", "property": "band gap", "method": {"name": "HSE06, without phonons or spin–orbit coupling", "program": "dft", "known_error": "In our tests on 44 magnetic insulators of 3d metals, HSE06 missed the measured gap, mostly an edge of absorption, by 0.7 eV on average, and was usually too wide."}, "notes": ["Whether the gap is direct is judged in the zone of the magnetic cell, which is twice as large as the crystal's primitive cell and folds its bands.", "Excitations within a partly filled d shell can absorb light far below this gap.", "The remaining notes are on the crystal's structure and ground state.", "r²SCAN+U+rVV10 can choose the wrong magnetic order, or give one to a crystal that really has none."], "structure": {"cell": {"a": 7.102, "c": 8.792}, "sites": [["K", "1a", 0, 0, 0], ["K", "2d", "1/3", "2/3", 0.3912], ["Na", "1b", 0, 0, 0.5], ["Co", "2d", "1/3", "2/3", 0.8045], ["Cl", "2d", "1/3", "2/3", 0.0565], ["Cl", "6i", 0.1666, 0.8334, 0.6933]], "relaxed_in": "r²SCAN+U+rVV10 (U = 2.3 eV on Co)", "starting_structure": "a calculated one from the Alexandria database"}, "values": {"band_gap_eV": 4.54, "gap_type": "indirect", "least_direct_gap_eV": 4.61, "sizes_of_the_largest_moments_within_atomic_spheres_μB": {"Co": 2.57}}, "ground_state": {"method": "r²SCAN+U+rVV10", "program": "dft", "energy_above_hull_meV_per_atom": 53, "band_gap_eV": 3.5, "magnetic_order": "antiferromagnetic"}, "run_times": {"this_property": ["HSE06 single point with band energies (28 atoms, 8 k-points, bands at 5 k-points, spin-polarised): 82 s on 32 vCPUs (Intel Xeon)."]}}